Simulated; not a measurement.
{"formula": "K3ReF8", "space_group": "P6_3mc", "property": "a calculation that gave no result", "of": {"calculation": "magnetocrystalline anisotropy", "settings": {"functional": "r2SCAN", "self-consistent": false}}, "method": {"name": "magnetocrystalline anisotropy, for the crystal as relaxed in r²SCAN", "program": "dft"}, "notes": ["The remaining notes are on the crystal's structure and ground state.", "With spin–orbit coupling a gap in r²SCAN is usually too narrow, so it needn't be nearer the real one than the gap without.", "The magnetic orders were compared without spin–orbit coupling, which is strong on Re, and can change which is lowest.", "r²SCAN can choose the wrong magnetic order, or give one to a crystal that really has none."], "caution": "The crystal's structure or ground state is in some doubt; see the notes after the results.", "structure": {"cell": {"a": 7.921, "c": 6.797}, "sites": [["K", "6c", 0.1539, 0.8461, 0], ["Re", "2b", "1/3", "2/3", 0.4394], ["F", "2a", 0, 0, 0.2574], ["F", "2b", "1/3", "2/3", 0.1505], ["F", "6c", 0.2224, 0.7776, 0.6147], ["F", "6c", 0.4696, 0.5304, 0.3555]], "relaxed_in": "r²SCAN", "starting_structure": "a calculated one from the Alexandria database"}, "ground_state": {"method": "r²SCAN", "program": "dft", "energy_above_hull_meV_per_atom": 13, "magnetic_order": "antiferromagnetic", "kind_of_order_is_decided_in_this_method": false}, "notes_on_the_results": {"notes": ["The anisotropy is not settled, since the spins' response to spin–orbit coupling could not be solved in second variation. Self-consistent runs, which don't need that response, weren't made.", "The remaining notes are on the crystal's structure and ground state.", "The magnetic order is undecided, since the lowest states are too close to rank with confidence.", "The gap depends on the order: in r²SCAN and on the same k-points, another state, with a net moment of 2.0 μB per formula unit, has a gap that is 0.13 eV narrower.", "Without a U, the gap in r²SCAN of a compound with moments on an open d shell can be several times too narrow."]}, "run_times": {"this_calculation": ["r²SCAN single point with force-theorem magnetic anisotropy, stopped by an error (24 atoms, 36 k-points, spin-polarised): 81 s on 16 vCPUs (Intel Xeon).", "r²SCAN single point (24 atoms, 36 k-points, spin-polarised): 2.1 min on 4 vCPUs (Intel Xeon).", "pymatgen, Ewald sums of magnetic dipoles: 1 s on 4 vCPUs (AMD EPYC).", "Together these used 30 vCPU-minutes."]}}